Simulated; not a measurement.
{"formula": "Ca2CoWO6", "space_group": "C2/m", "property": "band gap", "method": {"name": "HSE06, without phonons or spin–orbit coupling, but for the values that name the coupling", "program": "dft", "known_error": "In our tests on 44 magnetic insulators of 3d metals, HSE06 missed the measured gap, mostly an edge of absorption, by 0.7 eV on average, and was usually too wide."}, "notes": ["Whether the gap is direct is judged in the zone of the magnetic cell, which is twice as large as the crystal's primitive cell and folds its bands.", "Excitations within a partly filled d shell can absorb light far below this gap.", "That is with the moments along c, and is only an estimate, since a magnet's band edges may be other states in the two methods.", "The remaining notes are on the crystal's structure and ground state.", "r²SCAN+U can choose the wrong magnetic order, or give one to a crystal that really has none."], "values": {"band_gap_eV": 3.17, "gap_type": "indirect", "least_direct_gap_eV": 3.29, "band_gap_with_spin_orbit_eV": 3.14, "sizes_of_the_largest_moments_within_atomic_spheres_μB": {"Co": 2.62}}, "structure": {"cell": {"a": 9.502, "b": 5.498, "c": 5.501, "beta": 125.12}, "sites": [["Ca", "4i", 0.2505, 0, 0.7314], ["Co", "2a", 0, 0, 0], ["W", "2d", 0, 0.5, 0.5], ["O", "4i", 0.2641, 0, 0.1639], ["O", "8j", 0.0551, 0.2572, 0.3169]], "relaxed_in": "r²SCAN+U (U = 2.3 eV on Co and 3 eV on W)", "starting_structure": "a calculated one from the Alexandria database"}, "ground_state": {"method": "r²SCAN+U", "program": "dft", "energy_above_hull_meV_per_atom": 26, "band_gap_eV": 2.46, "band_gap_with_spin_orbit_eV": 2.43, "magnetic_order": "antiferromagnetic"}, "notes_on_the_results": {"notes": ["The gap with spin–orbit coupling is HSE06's, less the 0.03 eV that the coupling takes from the gap in r²SCAN+U on this structure.", "The remaining notes are on the crystal's structure and ground state.", "The crystal lies 26 meV per atom above another structure of this formula, a measured one (COD 7222332) in space group P2_1/c."]}, "run_times": {"this_property": ["HSE06 single point with band energies (20 atoms, 32 k-points, bands at 1 k-point, spin-polarised): 60 s on 16 vCPUs (Intel Xeon)."]}}